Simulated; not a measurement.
{"formula": "MnIrSb", "space_group": "F-43m", "property": "surface energy and work function", "of": {"face": "(1 0 0)", "termination": "half a plane of Ir, with MnSb at 1.53 Å beneath it as cut"}, "method": {"name": "r²SCAN on a slab", "program": "dft", "known_error": "In our r²SCAN tests on four faces of Fe and Ni, work functions were 0.25 to 1.0 eV too low, and Fe's mean surface energy matched measurement; other magnets' are untested."}, "notes": ["The slab was started in the crystal's magnetic order, and no other was tried at the face.", "The surface stress is rough: in our test on one face of a metal, it went from 0.8 to 1.9 N/m with the mesh and the thickness.", "The moments are sizes, for each element's outermost atoms, however deep those lie. Each is within a sphere whose radius is about 0.4 of its atom's shortest bond, so a change in that bond at the face changes the value by that alone.", "The cut leaves half of one plane on each side, and a face that ends in a whole plane can have very different values.", "The cut breaks 10.7 Ir–Sb (2.65 Å), 10.7 Mn–Ir (2.65 Å) and 10.7 Mn–Sb (3.06 Å) bonds per nm², for the two new faces together.", "The slab is bare and stoichiometric. A learned potential (PET-OMat) chose its cut and starting positions, from which r²SCAN relaxed it. A reconstruction may have been missed, and no other thickness was tried.", "The values leave out spin–orbit coupling.", "The remaining notes are on the crystal's structure and ground state.", "r²SCAN can give a metal moments that are too large, or that the real one lacks, and can choose the wrong order.", "r²SCAN's large moments on Mn made several metals' volumes over 5% too large in our tests."], "caution": "The crystal's structure or ground state is in some doubt; see the notes after the results.", "structure": {"cell": {"a": 6.114}, "sites": [["Mn", "4a", 0, 0, 0], ["Ir", "4c", 0.25, 0.25, 0.25], ["Sb", "4b", 0.5, 0.5, 0.5]], "relaxed_in": "r²SCAN", "starting_structure": "a calculated one from the Materials Project", "slab": {"atoms": 24, "thickness_A": 12.2, "surface_cell": {"a": 6.11, "b": 6.11, "gamma": 90.0}}}, "values": {"surface_energy_J_per_m2": 1.57, "work_function_eV": 4.45, "tensile_surface_stress_averaged_over_directions_N_per_m": 0.8, "outer_atoms_move_out_from_slab_middle_A": {"Ir": -0.25}, "moment_within_spheres_of_topmost_atoms_μB": {"Mn": 3.96}, "their_moment_within_spheres_in_the_crystal_μB": {"Mn": 3.8}}, "ground_state": {"method": "r²SCAN", "program": "dft", "energy_above_hull_meV_per_atom": 38, "magnetic_order": "ferromagnetic", "kind_of_order_is_decided_in_this_method": false}, "notes_on_the_results": {"notes": ["Another cut of this face gives 1.62 J/m², as the mean of its two sides.", "Another cut of this face gives 1.6 J/m², as the mean of its two sides.", "The remaining notes are on the crystal's structure and ground state.", "The magnetic order is undecided, since the lowest states are too close to rank with confidence.", "A non-collinear magnetic order, of which none was calculated, is likely to be lower."]}, "run_times": {"this_property": ["The learned potential PET-OMat, first guess at the structure, which DFT may not use (3 atoms): 8 s on 4 vCPUs (AMD EPYC).", "The learned potential PET-OMat, screening and relaxations of candidate slabs, 3 runs (at most 96 atoms): from 26 s (1 face) to 87 s (7 faces) on 16 vCPUs (AMD EPYC), summing to 2.5 min.", "r²SCAN relaxation in a fixed cell, 5 runs (spin-polarised, cell with vacuum): from 19 s (12 atoms, 81 k-points, 5 steps) to 1.9 min (24 atoms, 45 k-points, 6 steps) on 16 vCPUs (AMD EPYC), summing to 4.3 min.", "r²SCAN single point, 7 runs (spin-polarised): from 20 s (12 atoms, 169 k-points, cell with vacuum) to 1.9 min (6 atoms, 2,002 k-points) on 16 vCPUs (AMD EPYC), summing to 6.4 min.", "r²SCAN single point, 3 runs (3 atoms, spin-polarised): from 99 s (3,211 k-points) to 3.1 min (3,510 k-points) on 4 vCPUs (AMD EPYC), summing to 6.6 min.", "Together these used 4.0 vCPU-hours.", "These runs were for 5 cuts of its faces together."]}}